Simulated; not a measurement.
{"formula": "CsLiSO4", "space_group": "Pnma", "property": "relaxed structure and ground state", "method": {"name": "vdW-DF-cx", "program": "VASP 6.6.1", "in_general": "The crystal is relaxed with density functional theory in VASP, a plane-wave PAW code, using vdW-DF-cx, a nonlocal van der Waals functional, with spin. DFT starts from a learned potential's guess (PET-MAD or PET-OMat) where that lies near the starting structure, and from the starting structure too where the guess goes far. A few collinear magnetic orders are tried wherever a moment survives, and the relaxation keeps the starting symmetry unless such an order lowers it. All this is at 0 K, for perfectly ordered crystals, without zero-point energy, spin–orbit coupling or a Hubbard U. VASP gives the energies, forces and stresses, and our own optimiser moves the atoms and the cell, with the stress corrected for the finite cutoff."}, "structure": {"cell": {"a": 8.612, "b": 5.476, "c": 9.623}, "sites": [["Cs", "4c", 0.0025, 0.25, 0.2202], ["Li", "4c", 0.3195, 0.25, 0.9184], ["S", "4c", 0.2137, 0.25, 0.5786], ["O", "4c", 0.0415, 0.25, 0.5739], ["O", "4c", 0.2675, 0.25, 0.7255], ["O", "8d", 0.2243, 0.5283, 0.0069]], "relaxed_in": "vdW-DF-cx", "starting_structure": "a measured one from the Crystallography Open Database", "before_relaxation": {"space_group": "Pnma", "cell": {"a": 8.82, "b": 5.456, "c": 9.456}, "sites": [["Cs", "4c", 0.0015, 0.25, 0.2157], ["Li", "4c", 0.331, 0.25, 0.916], ["S", "4c", 0.204, 0.25, 0.5831], ["O", "4c", 0.0412, 0.25, 0.594], ["O", "4c", 0.2632, 0.25, 0.726], ["O", "8d", 0.2391, 0.5325, 0.0101]]}}, "values": {"volume_Å3_per_atom": 16.21, "density_g_per_cm3": 3.45, "formation_energy_eV_per_atom": -1.98, "band_gap_eV": 5.49, "least_direct_gap_eV": 5.49, "magnetic_order": "none"}, "measured": ["Measured at an unlisted temperature: a = 8.820 Å, b = 5.456 Å and c = 9.456 Å (Doklady Akademii Nauk SSSR 247, 1384, 1979; COD 1530212). The relaxed volume is 0.3% smaller. In the measured cell, the relaxed fractional coordinates put every atom within 0.19 Å of its measured place."], "notes_on_the_results": {"notes": ["Relaxed CsLiSO₄: space group Pnma, 28 atoms in the primitive cell, 16.21 Å³ per atom, 3.45 g/cm³", "Neighbours: Cs has 11 O at 3.17 to 3.63 Å [4 more O at 3.82 to 3.87 Å]. Li has 4 O (2 at 1.91 and 2 at 1.93 Å) [LiO₄ tetrahedron, angles 104 to 114°]. S has 4 O (1 at 1.48, 1 at 1.49 and 2 at 1.50 Å). O1 has 1 S at 1.48 Å, 1 Li at 1.91 Å and 3 Cs (2 at 3.40 and 1 at 3.42 Å). O2 has 1 S at 1.49 Å, 1 Li at 1.91 Å and 4 Cs (2 at 3.38 and 2 at 3.63 Å). O3 has 1 S at 1.50 Å, 1 Li at 1.93 Å and 2 Cs at 3.17 and 3.19 Å. The shortest Cs–Li distance is 3.67 Å and Cs–S 3.80 Å.", "DFT ends in this structure both from the starting structure and from a learned potential's guess.", "Formation energy: −1.980 eV per atom, from bcc Cs (space group Im-3m), bcc Li (space group Im-3m), orthorhombic S₈ (space group Fddd) and O₂ molecules.", "Magnetism: no moments survive from a start with parallel spins.", "Band gap (vdW-DF-cx): 5.49 eV, direct, at Γ."]}, "run_times": {"this_calculation": ["The learned potential PET-MAD, first guess at the structure, which DFT may not use (28 atoms): 19 s on 4 vCPUs (Intel Xeon).", "VASP, vdW-DF-cx single point, 3 runs (28 atoms): from 69 s (54 k-points) to 93 s (12 k-points, spin-polarised, light settings) on 32 vCPUs, summing to 4.2 min.", "The learned potential PET-OMat, finite-difference Hessian to precondition DFT's relaxation, 2 runs (28 atoms): 12 s each on 4 vCPUs (AMD EPYC).", "VASP, vdW-DF-cx relaxation, 2 runs (28 atoms, 12 k-points): 3.5 min (3 steps) and 6.4 min (5 steps) on 32 vCPUs (Intel Xeon).", "VASP, vdW-DF-cx single point with band energies (28 atoms, 24 k-points, bands at 39 k-points): 89 s on 32 vCPUs (AMD EPYC).", "Together these used 8.4 vCPU-hours."]}}